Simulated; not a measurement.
{"formula": "YFe2Si3", "space_group": "Cmcm", "property": "altermagnetism and spin splitting", "method": {"name": "r²SCAN", "program": "dft", "known_error": "Its classing of a given order agreed with a second analysis for all 137 antiferromagnets in our tests, so it is as sure as the calculated order and structure."}, "notes": ["The remaining notes are on the crystal's structure and ground state.", "r²SCAN puts the magnetic metals Cr, Fe and Co too low in energy beside many of their compounds, so one that has been made can seem unstable, most of all where that element is among its competing phases.", "r²SCAN can give a metal moments that are too large, or that the real one lacks, and can choose the wrong order."], "structure": {"cell": {"a": 9.495, "b": 7.397, "c": 4.943}, "sites": [["Y", "4c", 0, 0.1669, 0.25], ["Fe", "8e", 0.2983, 0, 0], ["Si", "4c", 0, 0.569, 0.25], ["Si", "8g", 0.1868, 0.7827, 0.25]], "relaxed_in": "r²SCAN", "starting_structure": "a calculated one from the Alexandria database"}, "values": {"is_altermagnet": false, "largest_spin_moment_within_a_sphere_μB": 1.52}, "ground_state": {"method": "r²SCAN", "program": "dft", "energy_above_hull_meV_per_atom": 61, "magnetic_order": "antiferromagnetic"}, "notes_on_the_results": {"notes": ["In the calculated order, spins are parallel out to 2.47 Å, and opposed in all of the Fe–Fe pairs at 3.81 Å and in all at 3.83 Å. The real crystal's pattern can be another.", "It isn't an altermagnet, since an inversion takes one spin's atoms to the other's, which makes the two spins' bands the same at every k-point. None of the orders that were searched is one."]}}